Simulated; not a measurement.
{"formula": "Co2TaTe6", "space_group": "C2/m", "property": "magnetic ground state among collinear orders", "method": {"name": "r²SCAN+rVV10", "program": "dft", "known_error": "On metals of V to Ni other than oxides and halides in our tests, it told rightly whether a magnet has a net moment or is an antiferromagnet in 82 of 96, made strong magnets' net moments 14% too large on average, and gave moments to 13 of 22 that have no magnetic order. Its competing phases and elements may have used any of our builds. Put on one zero, their energies agreed within 0.13 meV per atom in nine of ten, but about one magnetic run in fifty ended in another state."}, "notes": ["The values leave out spin–orbit coupling."], "structure": {"cell": {"a": 13.595, "b": 3.676, "c": 10.504, "beta": 120.15}, "sites": [["Co", "4i", 0.3445, 0, 0.6831], ["Ta", "2a", 0, 0, 0], ["Te", "4i", 0.0083, 0, 0.2676], ["Te", "4i", 0.3055, 0, 0.4183], ["Te", "4i", 0.3249, 0, 0.9128]], "relaxed_in": "r²SCAN+rVV10", "starting_structure": "a calculated one from the Open Quantum Materials Database"}, "values": {"magnetic_order": "none", "kind_of_order_is_decided_in_this_method": true, "net_moment_μB_per_formula_unit": 0.0}, "ground_state": {"method": "r²SCAN+rVV10", "program": "dft", "energy_above_hull_meV_per_atom": 44}, "notes_on_the_results": {"notes": ["No lower state came from starting with parallel or opposed spins."]}}